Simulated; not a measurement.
{"formula": "Cs3Sr2Cl7", "space_group": "I4/mmm", "property": "band gap", "method": {"name": "HSE06, without phonons or spin–orbit coupling, but for the values that name the coupling", "program": "dft"}, "notes": ["Coordinates of k are in the reciprocal axes of the conventional cell."], "values": {"band_gap_eV": 6.32, "gap_type": "indirect", "valence_top_at": "zone-boundary point k = (0.5, 0.5, 0)", "conduction_bottom_at": "Γ", "least_direct_gap_eV": 6.42, "least_direct_gap_at": "Γ", "band_gap_with_spin_orbit_eV": 6.31}, "structure": {"cell": {"a": 5.601, "c": 28.317}, "sites": [["Cs", "2a", 0, 0, 0], ["Cs", "4e", 0, 0, 0.1816], ["Sr", "4e", 0, 0, 0.3998], ["Cl", "2b", 0, 0, 0.5], ["Cl", "4e", 0, 0, 0.3003], ["Cl", "8g", 0, 0.5, 0.0956]], "relaxed_in": "r²SCAN+rVV10", "starting_structure": "a calculated one, made by putting other elements into a structure from the Materials Project or the Crystallography Open Database and relaxing it with the learned potential PET-OMat"}, "ground_state": {"method": "r²SCAN+rVV10", "program": "dft", "energy_above_hull_meV_per_atom": 35, "band_gap_eV": 5.58, "magnetic_order": "none"}, "notes_on_the_results": {"notes": ["The gap with spin–orbit coupling is HSE06's, less the 0.01 eV that the coupling takes from the gap in r²SCAN on this structure."], "on_the_method": {"known_error": "In our tests on 19 halides to which it gave over 6 eV, HSE06 was 2 eV narrower than the measured gap on average."}}, "run_times": {"this_property": ["HSE06 single point with band energies (12 atoms, 25 k-points, bands at 4 k-points): 17 s on 16 vCPUs (Intel Xeon).", "r²SCAN single point, 2 runs (12 atoms): 9 s (25 k-points) and 18 s (100 k-points) on 4 vCPUs (Intel Xeon).", "r²SCAN single point with band energies, 2 runs (12 atoms, 25 k-points): 11 s (bands at 7 k-points) and 19 s (bands at 30 k-points) on 4 vCPUs (Intel Xeon).", "r²SCAN+SOC single point with band energies (12 atoms, 25 k-points, with a search for the band edges over many further k-points): 18 s on 16 vCPUs (Intel Xeon).", "Together these used 13 vCPU-minutes.", "Of these, the runs added for a study of the band edges with spin–orbit coupling (methods run: r²SCAN, r²SCAN+SOC) used 8.6 vCPU-minutes.", "A calculation may also rest on runs that weren't added for it."]}}